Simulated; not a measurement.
{"fragment": "RhO(MeCp)", "formula": "RhC6H7O", "abbreviations": {"MeCp": "methylcyclopentadienyl, C6H7"}, "face": "Rh(211)", "about": "Part of a network of reactions for the thermal atomic layer deposition of Rh on itself. The slab was cut from the crystal at rev-vdW-DF2's lattice (a = 3.811 Å), and is 8.4 Å thick, with its lowest 50% of atoms held. It has (111) terraces three atoms wide, between (100) steps. In rev-vdW-DF2's tests of this slab with Cl, CO and an adatom, a finer k-mesh than the energies' moved an energy of adsorption by up to 0.02 eV (1.3%), a wider cell (where the site was the same) by 0.006 eV (0.4%), and more held layers by 0.03 eV (1.7%), where the percentages are of those energies' mean size. The clean slab has no moment in rev-vdW-DF2, but r²SCAN+rVV10 has a magnetic state that is 2 meV an atom lower, which isn't used.", "method": "Plane-wave PAW DFT. rev-vdW-DF2 made the structures and vibrations, from starts that learned potentials proposed, and r²SCAN+rVV10, optB88-vdW and RPBE are single points on those structures. optB88-vdW is close kin to rev-vdW-DF2, so their agreement shows little, and RPBE has no dispersion, so it binds large fragments too weakly. A star marks what is adsorbed. Each fragment is alone in its cell on a clean face, where a film that grows is crowded and rough. Energies are electronic, with no zero-point energy unless they say so. The slab is Rh72, with its lowest 36 atoms held, in a cell of 1.07 nm² by 25 Å, with a dipole correction. Its k-mesh is 2×2 shifted for structures and 3×3 for energies, which are extrapolated from a Gaussian smearing of 0.2 eV. Each energy had a search for lower electronic states. rev-vdW-DF2's also tested for a magnet, and the other methods have spin only where it found one. Free molecules and solids were relaxed in rev-vdW-DF2 too, in cells and meshes of their own, and each method has one cutoff for them and the slab. Atoms count as bonded within 1.22 times the sum of their covalent radii plus 0.1 Å, and hollows of different stacking aren't told apart. Wavenumbers are with the slab held still, so by the reduced mass the stretch of a bond to one of its atoms is too low, by up to about half where that atom is much the lighter.", "search": "The learned potential PET-MAD relaxed 112 starts, which were made by docking it at random sites. It then tried 96 changes to the lowest. Another learned potential relaxed 144 more starts. DFT relaxed 6 of the proposed structures. Its state came from none of those searches' starts, but from a second search or a saddle's descent.", "known_errors": ["Against 9 binding energies of H, O and small molecules on Ru, Rh and Ir, derived from measurements, the mean absolute error was 0.33 eV (29% of the mean size) in rev-vdW-DF2, 0.49 (43%) in r²SCAN+rVV10, 0.33 (29%) in optB88-vdW and 0.29 (25%) in RPBE. In rev-vdW-DF2, all of them were too strong. RPBE's error is mostly that of NH₃ and two alkanes, which it binds too weakly or not at all. In rev-vdW-DF2, 7 differences between them of over 0.2 eV (0.61 on average) were 25% off, and 100% had the right sign. So rev-vdW-DF2 missed our pass mark (0.2 eV and 25%, with differences under 50% off and 85% right in sign). Trends between faces are barely tested. No measured case had a halogen, a precursor or a large ligand, or was on Mo or a compound.", "In all 26 whole reactions that were checked against tabulated enthalpies (of metal halides, carbonyls and RuO₄), all four methods put the way from the gaseous precursor to the film too far uphill, by a mean 1.6 to 1.9 eV a molecule (47% to 57% of the mean size). Their spread doesn't show this error, and how it's shared among the steps is unknown.", "A random 75 early fragments were searched again, about three times as hard and from another seed. In rev-vdW-DF2 that found a state over 0.1 eV lower (3% of a mean formation energy) in 6 of them, by at most 0.8 eV. The larger ones among them had had about 50 to 65 starts on PET-MAD, where later ones have 112."], "first_starts_that_became_something_else_on_PET-MAD": {"Rh(MeCp)* + O*": 3, "RhHO(cyclo[C(CH3)CHCCHCH])*": 1, "RhO(cyclo[C(CH3)CCHCHCH])* + H*": 1}, "formation_energy_eV": {"reaction": "Rh(solid) + 6 CH4(g) + H2O(g) → RhO(MeCp)* + 9.5 H2(g)", "rev-vdW-DF2": 4.46, "r²SCAN+rVV10": 4.86, "optB88-vdW": 4.48, "RPBE": 7.12, "range": "2.66 eV, 51% of their mean size (0.40 eV without RPBE)", "signs": "agree"}, "in_rev-vdW-DF2": {"bonded": "Rh to 5 Rh; C to 1 Rh (×4); C to 2 Rh; O to 2 Rh", "bonds_to_the_slab_Å": {"Rh1–Rh(s)": [2.53, 2.58, 2.6, 2.65, 2.68], "C6–Rh(s)": [2.2], "C7–Rh(s)": [2.34], "C9–Rh(s)": [2.08], "C11–Rh(s)": [2.42, 2.51], "C13–Rh(s)": [2.11], "O15–Rh(s)": [1.99, 2.01]}, "own_bonds_Å": {"Rh1–H4": 1.97, "C2–C6": 1.5, "C6–C7": 1.44, "C7–C9": 1.47, "C9–C11": 1.45, "C6–C13": 1.49, "C11–C13": 1.45, "Rh1–O15": 2.02}, "bader_charge_e": -0.65, "bader_charges_e": {"Rh1": 0.26, "C2": -0.01, "C6": -0.05, "C7": -0.1, "C9": -0.09, "C11": -0.11, "C13": -0.1, "O15": -0.78}, "work_function_eV": {"clean": 5.15, "with_it": 4.42}, "d_band_centre_of_the_bonded_atoms_when_clean_eV": -1.73, "largest_move_of_a_slab_atom_Å": 0.29, "wavenumbers_cm-1": "63 85 114 126 150 172 208 273 274 298 317 338 391 408 510 571 603 638 749 757 762 815 853 871 904 962 964 986 1020 1143 1194 1257 1286 1297 1321 1380 1396 1481 2576 2916 2984 3045 3063 3079 3124", "poses_and_their_eV_above_it_on_the_structures_mesh": [["Rh to 5 Rh; C to 1 Rh (×4); C to 2 Rh; O to 2 Rh", 0.0], ["Rh to 5 Rh; C to 1 Rh (×3); O to 2 Rh", 0.24], ["Rh to 5 Rh; C to 1 Rh (×4); O to 2 Rh", 0.29], ["Rh to 5 Rh; C to 1 Rh (×3); O to 2 Rh", 0.37], ["Rh to 4 Rh; C to 1 Rh (×4); O to 2 Rh", 0.38], ["Rh to 5 Rh; C to 1 Rh (×4); O to 1 Rh", 0.45]], "structure_Å": "Rh1 0.00 0.00 0.73; C2 2.04 -0.31 2.35; H3 1.79 -1.32 1.98; H4 1.19 0.43 2.23; H5 2.15 -0.39 3.45; C6 3.29 0.23 1.73; C7 4.49 -0.55 1.67; H8 4.51 -1.63 1.82; C9 5.64 0.32 1.95; H10 6.55 -0.05 2.44; C11 5.13 1.67 2.07; H12 5.70 2.50 2.48; C13 3.69 1.65 1.95; H14 3.04 2.32 2.52; O15 -1.12 -1.49 1.53; Rh(s) 1.21 -0.84 -1.41; Rh(s) -0.94 0.91 -1.44; Rh(s) 1.47 1.71 -0.66; Rh(s) -2.32 -0.89 0.06; Rh(s) -0.24 -2.60 0.11; Rh(s) 3.61 -0.03 -0.43; Rh(s) 6.11 0.87 0.01; Rh(s) 3.92 2.55 0.05"}, "notes_on_the_results": {"doubts": ["It has a ligand that touches its Rh only by another atom than the usual C, which is 3.45 Å away.", "It is 0.24 eV higher in rev-vdW-DF2 in the lowest pose found with no bond past the usual limit."]}, "run_times": ["a search for a fragment's poses with the learned potential PET-MAD (87 atoms): 951 s on 16 vCPUs (AMD EPYC).", "relaxations with a learned potential, and not DFT (87 atoms): 16 s on one shared H100.", "rev-vdW-DF2 relaxation of a slab, 7 runs (72 to 87 atoms): 34 to 294 s each on 16 vCPUs (AMD EPYC, AMD EPYC 9755).", "rev-vdW-DF2 single point on a slab, with a search for lower electronic states, 3 runs (72 to 87 atoms): 25 to 738 s each on 16 vCPUs (AMD EPYC, AMD EPYC 9755).", "r²SCAN+rVV10 single point on a slab, with a search for lower electronic states, 2 runs (72 to 87 atoms): 122 to 361 s each on 16 vCPUs (AMD EPYC, AMD EPYC 9755).", "optB88-vdW single point on a slab, with a search for lower electronic states, 2 runs (72 to 87 atoms): 38 to 110 s each on 16 vCPUs (AMD EPYC, AMD EPYC 9755).", "RPBE single point on a slab, with a search for lower electronic states, 2 runs (72 to 87 atoms): 29 to 97 s each on 16 vCPUs (AMD EPYC, AMD EPYC 9755).", "rev-vdW-DF2 force constants of an adsorbate by finite differences in the DFT code, 3 runs (87 atoms): 1,046 to 1,251 s each on 16 vCPUs (AMD EPYC 9755)."]}